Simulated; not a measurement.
{"material": "amorphous SiO₂/largely crystalline HfO₂ with an oxide layer of 75% Al and 25% Ge", "family": "dipole layers between amorphous silica and largely crystalline hafnia", "design": {"dopant": "Ge", "codopant": "Al", "share": 75}, "added_cations_1e14_per_cm2": {"Al": 5.44, "Ge": 1.81}, "method": "Learned potentials made this structure. NEP89 quenched the two films, and PET-MAD relaxed them, and then, with every mass set to 25 u, melted the middle of the stack at 5000 K, held it at 3200 K for 4.5 ps, cooled it to 1400 K in 9 ps and then to 100 K, and relaxed it. r²SCAN at 500 eV (PAW, Γ point, dipole correction) then relaxed it for up to 12 steps, towards 0.12 eV/Å. Atoms tagged 0 stayed where the potentials put them, and those tagged 2 moved as one body. The undoped stacks' and crystalline oxides' values were calculated beforehand in the DFT code, with the same PAW files. A threshold shift is the vacuum step of a blank, which is the same stack with a layer of HfO₂, less this stack's.", "check_against_measurements": "This method missed its check: for six elements, differences between mean shifts were 0.32 V off, where 0.25 was allowed and predicting no change gives 0.44. That supports a large change's direction, and not its size. The other quantities are unchecked. Measured with Al alone, in other stacks: +40 mV for each 10¹⁴/cm² (Suarez-Segovia et al., IEEE Electron Device Letters), and +0.12 V for 0.56 nm of its oxide (Zheng et al., IEEE Transactions on Electron Devices, 2022). No measured shift was compared for Ge.", "limits": "There is no silicon channel, gate metal or fixed charge, and the layer was put at the interface by hand. The potentials have no explicit long-range electrostatics. PET-MAD's energies favour large dipoles more than r²SCAN's do, so it probably exaggerates differences between layers. The slab's free faces can set its gap. The melt's height is fixed by an assumed volume for each oxide, which the added thickness mostly repeats.", "note": "This is one small glass. Its step scatters from glass to glass by 0.6 to 1.2 V, depending on the layer, so only the mean of many is a prediction. A state's shares are as the DFT code divides it among the atoms, and another division would give other shares.", "zero_of_the_shifts": "The blank only adds HfO₂ to HfO₂, which should shift nothing, yet its vacuum step lies 0.26 ± 0.05 V from that of the stack with no layer, for an unknown cause. So the zero of these shifts is unsure by about that much, and those from the blank were mostly more negative than the measured ones.", "threshold_shift_of_all_cells_V": {"mean": 0.224, "standard_error": 0.083, "cells": 125, "mean_from_the_stack_with_no_layer": 0.476}, "r2SCAN": {"vacuum_step_hafnia_less_silica_eV": -3.556, "slab_gap_eV": 2.996, "highest_filled_state_shares": {"O": 0.96, "Si": 0.03, "Hf": 0.0, "Al": 0.01, "Ge": 0.0}, "lowest_empty_state_shares": {"O": 0.41, "Si": 0.0, "Hf": 0.57, "Al": 0.0, "Ge": 0.01}, "threshold_shift_V": 1.17, "largest_force_left_eV_per_angstrom": 0.088, "dopants": {"Al": {"effective_coordination_number": 4.04, "oxygen_bond_angstrom": 1.779, "share_of_its_oxygens_on_Si": 0.36, "share_of_its_oxygens_on_Hf": 0.64}, "Ge": {"effective_coordination_number": 3.99, "oxygen_bond_angstrom": 1.747, "share_of_its_oxygens_on_Si": 0.25, "share_of_its_oxygens_on_Hf": 0.5}}, "Si_O_Si_bridges": 42, "oxygens_on_one_Si": 12, "O_O_bonds": 0}, "structure_from_the_learned_potentials": {"cell_angstrom": [10.5, 10.5, 29.0], "elements": "O Si Si Si O O O Si O O O Si Si O Si O Si Si Si O Si O O Si O O O Si Si O O O O O Si O O Si O O Si O O O O Si O O Si O O O O Si O Si O O O Si Si O O Si O O O O O O O O Hf O O Hf O O O O Hf O O Hf Hf O Hf O O O Hf O Hf O O O O O Hf O Hf O O O Hf O O Hf O O Hf Hf O O Hf O O O O Hf Hf O O O O Hf O Hf O O Hf O O O Hf O O O Hf O Hf O O Hf O O Al O O O Al O Ge O Al O O Al O Ge Al Al O O O", "tags": "111000111110010001101110010110011100010110000011001010110000011100100001212122111212211222111112212121112212111121222211221111222212112222221121111111111111111111111", "positions_angstrom": [[1.269, 2.111, 14.113], [3.732, 3.931, 11.74], [6.417, 7.338, 9.401], [1.159, 3.825, 6.179], [6.919, 7.622, 6.194], [6.469, 1.469, 6.416], [10.123, 4.223, 10.127], [0.073, 5.321, 15.067], [0.704, 8.425, 12.438], [7.312, 0.092, 11.278], [3.1, 8.503, 11.006], [8.874, 3.632, 6.504], [10.361, 4.846, 8.679], [4.353, 2.014, 15.199], [3.841, 4.795, 5.983], [1.033, 4.197, 7.765], [7.846, 0.888, 7.093], [8.14, 1.032, 10.222], [4.228, 9.404, 10.242], [4.77, 3.497, 5.584], [9.096, 3.667, 11.288], [9.715, 0.723, 10.284], [7.013, 7.131, 17.987], [8.081, 8.376, 7.078], [1.217, 0.791, 8.415], [10.111, 2.828, 12.253], [1.856, 8.238, 7.596], [5.919, 0.045, 12.143], [0.473, 10.496, 9.621], [8.982, 2.022, 6.798], [10.392, 9.069, 9.048], [8.41, 4.813, 12.141], [5.49, 8.458, 10.086], [10.099, 10.143, 14.793], [2.26, 1.358, 7.313], [3.602, 4.779, 7.582], [3.718, 9.927, 8.806], [1.978, 9.262, 11.909], [2.317, 4.683, 5.39], [8.024, 2.603, 10.635], [5.432, 2.413, 14.061], [7.567, 8.204, 8.638], [1.594, 2.268, 6.164], [10.159, 4.002, 5.553], [4.715, 6.122, 5.661], [6.066, 3.047, 6.467], [2.232, 3.348, 11.987], [4.707, 0.235, 11.059], [0.318, 7.854, 8.072], [0.245, 6.421, 8.845], [4.779, 3.24, 12.794], [8.157, 9.908, 6.537], [6.725, 2.995, 14.854], [4.162, 3.597, 8.524], [2.784, 9.822, 13.209], [4.084, 9.07, 13.916], [7.372, 3.883, 5.942], [3.384, 2.216, 8.125], [7.768, 0.681, 8.679], [3.17, 9.232, 7.43], [5.41, 7.195, 6.671], [4.071, 3.81, 10.135], [6.909, 6.355, 10.526], [0.982, 3.212, 12.997], [5.585, 6.609, 8.186], [2.811, 0.039, 6.536], [1.48, 10.414, 10.887], [9.612, 7.793, 6.951], [8.996, 4.578, 7.827], [4.389, 8.449, 6.739], [5.712, 3.369, 8.039], [3.749, 5.497, 12.157], [4.262, 0.023, 23.181], [1.54, 7.296, 18.3], [5.734, 0.024, 21.796], [3.554, 0.065, 19.543], [2.969, 8.781, 23.553], [8.254, 7.023, 21.602], [5.445, 9.218, 12.992], [7.219, 8.809, 20.015], [0.593, 1.686, 18.046], [8.258, 3.524, 21.603], [9.676, 8.561, 19.805], [4.262, 3.524, 23.184], [6.846, 5.277, 22.088], [4.15, 9.721, 15.367], [0.621, 5.323, 18.36], [5.729, 7.025, 21.794], [0.163, 1.773, 23.604], [0.162, 8.775, 23.607], [6.048, 1.766, 18.244], [8.29, 8.744, 15.809], [8.674, 3.434, 19.474], [7.59, 3.214, 17.713], [1.893, 5.258, 19.943], [3.009, 0.025, 21.595], [5.41, 8.773, 23.609], [4.284, 8.706, 19.492], [9.514, 3.524, 23.184], [1.216, 5.44, 16.243], [1.596, 5.278, 22.082], [9.714, 1.542, 19.549], [0.702, 4.654, 13.776], [4.642, 1.784, 19.873], [1.599, 1.776, 22.081], [0.478, 7.027, 21.791], [4.423, 0.587, 17.71], [6.849, 1.774, 22.089], [2.064, 1.715, 19.554], [9.629, 5.269, 19.782], [5.802, 5.43, 18.13], [8.214, 6.847, 16.289], [5.734, 3.525, 21.797], [7.115, 5.172, 19.796], [1.598, 8.776, 22.08], [0.483, 0.026, 21.79], [0.16, 5.275, 23.607], [5.407, 5.275, 23.61], [10.276, 9.99, 17.828], [3.483, 3.536, 19.489], [9.512, 7.025, 23.184], [8.26, 0.018, 21.604], [7.216, 1.713, 19.911], [1.792, 9.304, 19.822], [6.061, 1.135, 13.297], [8.443, 10.356, 19.495], [3.007, 3.526, 21.6], [9.517, 0.022, 23.183], [8.22, 5.277, 23.557], [8.223, 1.776, 23.559], [9.714, 8.426, 13.696], [2.967, 5.28, 23.553], [3.74, 7.503, 14.067], [6.762, 5.359, 16.31], [6.847, 8.774, 22.087], [3.002, 7.034, 21.598], [0.481, 3.527, 21.791], [2.97, 1.777, 23.552], [4.259, 7.026, 23.182], [5.41, 1.774, 23.61], [3.334, 6.998, 19.441], [3.883, 4.951, 15.005], [8.22, 8.774, 23.56], [8.309, 6.971, 19.522], [5.036, 3.52, 18.043], [4.473, 5.349, 19.83], [3.668, 0.7, 16.075], [8.263, 7.671, 12.766], [6.19, 6.043, 13.494], [9.554, 6.756, 17.767], [0.625, 1.013, 15.21], [7.64, 0.299, 17.668], [0.558, 8.68, 18.75], [2.42, 3.962, 17.788], [3.01, 5.1, 16.461], [1.905, 0.895, 16.515], [9.177, 4.714, 15.696], [7.638, 3.85, 15.989], [10.017, 6.86, 14.907], [4.48, 5.963, 13.691], [8.981, 10.316, 16.368], [7.382, 6.23, 12.196], [3.97, 6.238, 17.544], [10.297, 3.507, 18.141], [9.825, 1.482, 16.387]]}, "structure_after_r2SCAN": {"cell_angstrom": [10.5, 10.5, 29.0], "elements": "O Si Si Si O O O Si O O O Si Si O Si O Si Si Si O Si O O Si O O O Si Si O O O O O Si O O Si O O Si O O O O Si O O Si O O O O Si O Si O O O Si Si O O Si O O O O O O O O Hf O O Hf O O O O Hf O O Hf Hf O Hf O O O Hf O Hf O O O O O Hf O Hf O O O Hf O O Hf O O Hf Hf O O Hf O O O O Hf Hf O O O O Hf O Hf O O Hf O O O Hf O O O Hf O Hf O O Hf O O Al O O O Al O Ge O Al O O Al O Ge Al Al O O O", "tags": "111000111110010001101110010110011100010110000011001010110000011100100001212122111212211222111112212121112212111121222211221111222212112222221121111111111111111111111", "positions_angstrom": [[1.505, 2.291, 14.044], [3.837, 3.954, 11.667], [6.444, 7.308, 9.378], [1.159, 3.825, 6.179], [6.919, 7.622, 6.194], [6.469, 1.469, 6.416], [10.151, 4.196, 10.122], [0.252, 5.448, 14.808], [0.781, 8.351, 12.303], [7.383, 0.015, 11.24], [3.16, 8.466, 10.96], [8.874, 3.632, 6.504], [10.361, 4.846, 8.679], [4.565, 2.057, 15.092], [3.841, 4.795, 5.983], [1.033, 4.197, 7.765], [7.846, 0.888, 7.093], [8.178, 1.009, 10.206], [4.282, 9.377, 10.198], [4.77, 3.497, 5.584], [9.152, 3.633, 11.288], [9.751, 0.715, 10.297], [7.179, 7.244, 17.684], [8.081, 8.376, 7.078], [1.217, 0.791, 8.415], [10.206, 2.811, 12.244], [1.856, 8.238, 7.596], [5.984, -0.019, 12.076], [0.493, 10.486, 9.604], [8.982, 2.022, 6.798], [10.392, 9.069, 9.048], [8.498, 4.791, 12.161], [5.538, 8.425, 10.098], [10.276, 10.272, 14.549], [2.26, 1.358, 7.313], [3.602, 4.779, 7.582], [3.718, 9.927, 8.806], [2.042, 9.231, 11.834], [2.317, 4.683, 5.39], [8.062, 2.563, 10.687], [5.6, 2.432, 13.909], [7.567, 8.204, 8.638], [1.594, 2.268, 6.164], [10.159, 4.002, 5.553], [4.715, 6.122, 5.661], [6.066, 3.047, 6.467], [2.337, 3.362, 11.83], [4.754, 0.202, 11.03], [0.318, 7.854, 8.072], [0.245, 6.421, 8.845], [4.918, 3.25, 12.672], [8.157, 9.908, 6.537], [6.93, 3.004, 14.643], [4.162, 3.597, 8.524], [2.828, 9.775, 13.161], [4.143, 9.022, 13.842], [7.372, 3.883, 5.942], [3.384, 2.216, 8.125], [7.768, 0.681, 8.679], [3.17, 9.232, 7.43], [5.41, 7.195, 6.671], [4.18, 3.843, 10.102], [6.975, 6.302, 10.467], [1.112, 3.288, 12.859], [5.585, 6.609, 8.186], [2.811, 0.039, 6.536], [1.523, 10.405, 10.862], [9.612, 7.793, 6.951], [8.996, 4.578, 7.827], [4.389, 8.449, 6.739], [5.712, 3.369, 8.039], [3.845, 5.515, 12.084], [4.498, 0.14, 22.881], [1.726, 7.406, 17.999], [5.97, 0.141, 21.496], [3.77, 0.16, 19.262], [3.205, 8.897, 23.253], [8.49, 7.139, 21.302], [5.506, 9.164, 12.936], [7.441, 8.928, 19.713], [0.805, 1.826, 17.795], [8.494, 3.64, 21.303], [9.898, 8.644, 19.531], [4.498, 3.64, 22.884], [7.082, 5.393, 21.788], [4.246, 9.69, 15.282], [0.796, 5.446, 18.091], [5.965, 7.141, 21.494], [0.399, 1.89, 23.304], [0.398, 8.891, 23.306], [6.254, 1.865, 17.95], [8.474, 8.855, 15.529], [8.872, 3.539, 19.176], [7.812, 3.29, 17.429], [2.1, 5.391, 19.658], [3.245, 0.141, 21.295], [5.646, 8.889, 23.309], [4.491, 8.8, 19.243], [9.75, 3.64, 22.884], [1.391, 5.519, 15.99], [1.832, 5.395, 21.782], [9.926, 1.651, 19.28], [0.873, 4.793, 13.512], [4.863, 1.88, 19.606], [1.835, 1.892, 21.781], [0.714, 7.143, 21.491], [4.65, 0.655, 17.475], [7.085, 1.89, 21.789], [2.271, 1.837, 19.335], [9.826, 5.388, 19.504], [5.984, 5.548, 17.832], [8.363, 6.94, 15.973], [5.97, 3.641, 21.497], [7.318, 5.287, 19.498], [1.834, 8.893, 21.779], [0.719, 0.142, 21.49], [0.397, 5.392, 23.306], [5.643, 5.392, 23.31], [10.435, 10.088, 17.565], [3.712, 3.631, 19.212], [9.748, 7.141, 22.884], [8.496, 0.134, 21.303], [7.429, 1.823, 19.62], [1.994, 9.425, 19.518], [6.152, 1.09, 13.209], [8.674, 10.46, 19.193], [3.243, 3.643, 21.3], [9.753, 0.138, 22.883], [8.456, 5.393, 23.257], [8.459, 1.893, 23.258], [9.776, 8.538, 13.499], [3.203, 5.396, 23.253], [3.809, 7.459, 14.033], [6.967, 5.408, 16.057], [7.084, 8.891, 21.787], [3.238, 7.15, 21.298], [0.718, 3.643, 21.491], [3.206, 1.893, 23.252], [4.495, 7.142, 22.882], [5.647, 1.89, 23.31], [3.528, 7.102, 19.136], [4.106, 4.887, 14.855], [8.456, 8.89, 23.26], [8.496, 7.081, 19.203], [5.253, 3.623, 17.786], [4.68, 5.473, 19.551], [3.84, 0.729, 15.881], [8.33, 7.68, 12.674], [6.319, 6.102, 13.418], [9.715, 6.861, 17.47], [0.83, 1.093, 14.998], [7.845, 0.408, 17.381], [0.757, 8.787, 18.451], [2.597, 4.024, 17.545], [3.164, 5.148, 16.228], [2.094, 0.927, 16.327], [9.37, 4.814, 15.427], [7.858, 3.919, 15.707], [10.206, 6.986, 14.695], [4.62, 5.974, 13.58], [9.168, 10.436, 16.091], [7.495, 6.218, 12.106], [4.128, 6.319, 17.268], [10.49, 3.628, 17.879], [10.036, 1.601, 16.163]]}, "run_times": ["melt and quench of 2 cells with the learned potential PET-MAD, 64 runs (165 atoms): 2,256 to 6,742 s each on 4 vCPUs (AMD EPYC, Intel Xeon).", "r²SCAN relaxation, 128 runs (165 atoms): 96 to 715 s each on 16 vCPUs (AMD EPYC, Intel Xeon).", "HSE06 single point, 4 runs (165 atoms): 383 to 537 s each on 16 vCPUs (AMD EPYC)."]}